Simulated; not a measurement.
{"formula": "C6H8Cl2N2O2Zn", "space_group": "Pc", "property": "effective masses", "method": {"name": "r²SCAN+rVV10 without spin–orbit coupling or phonons, as the bare bands' conductivity masses, averaged over each edge's carriers at 300 K", "program": "The DFT code and BoltzTraP2 26.3.1"}, "notes": ["A carrier's mass is the harmonic mean over directions.", "The distance to the next band is the least at one k-point, among the states within 0.1 eV of the edge.", "A density-of-states mass gives the effective density of states at 300 K, and can lie under the conductivity mass where a band isn't parabolic.", "Coordinates of k are in the reciprocal axes of the conventional cell.", "The remaining notes are on the crystal's structure and ground state.", "The gap in r²SCAN+rVV10 is typically 20 to 30% too narrow, by our tests."], "caution": "Some of these results are doubtful; see the notes after them.", "values": {"electron_mass_mₑ": 11, "electron_masses_by_direction_mₑ": {"along b": 8.4, "at 25° from [101]": 11, "at 14° from [10−1]": 17}, "electron_density_of_states_mass_mₑ": 9.6, "effective_density_of_conduction_states_at_300_K_per_cm3": 7.5e+20, "conduction_bottom_at": "zone-boundary point k = (0.5, 0, 0)", "distance_to_the_next_conduction_band_eV": 0.0, "hole_mass_mₑ": 6.1, "hole_masses_by_direction_mₑ": {"at 30° from [101]": 4.7, "along b": 4.8, "at 8° from [10−1]": 14}, "hole_density_of_states_mass_mₑ": 9.3, "effective_density_of_valence_states_at_300_K_per_cm3": 7.2e+20, "valence_top_at": "near k = (0.43, 0, −0.59)", "distance_to_the_next_valence_band_eV": 0.0}, "structure": {"cell": {"a": 4.815, "b": 10.34, "c": 9.874, "beta": 102.95}, "sites": [["N", "2a", 0, 0.2068, 0], ["N", "2a", 0.1924, 0.2624, 0.8311], ["H", "2a", 0.1302, 0.0075, 1.0164], ["H", "2a", 0.1844, 0.2917, 0.6216], ["H", "2a", 0.1778, 0.4347, 0.7218], ["H", "2a", 0.375, 0.0794, 0.7973], ["H", "2a", 0.4985, 0.3455, 0.7381], ["H", "2a", 0.7279, 0.3019, 0.1034], ["H", "2a", 0.7382, 0.1319, 0.1221], ["H", "2a", 0.9632, 0.4026, 0.925], ["Zn", "2a", 0.6305, 0.2623, 0.4254], ["C", "2a", 0.0408, 0.3053, 0.9188], ["C", "2a", 0.0863, 0.231, 0.255], ["C", "2a", 0.1339, 0.0986, 0.9641], ["C", "2a", 0.2541, 0.1336, 0.8575], ["C", "2a", 0.2682, 0.3386, 0.7208], ["C", "2a", 0.8682, 0.2177, 0.118], ["O", "2a", 0.3463, 0.2253, 0.2516], ["O", "2a", 0.9984, 0.2466, 0.3641], ["Cl", "2a", 0.5908, 0.4657, 0.4918], ["Cl", "2a", 0.6743, 0.1135, 0.591]], "relaxed_in": "r²SCAN+rVV10", "starting_structure": "a measured one from the Crystallography Open Database"}, "ground_state": {"method": "r²SCAN+rVV10", "program": "dft", "energy_above_hull_meV_per_atom": 198, "magnetic_order": "none"}, "notes_on_the_results": {"notes": ["The remaining notes are on the crystal's structure and ground state.", "Its volume ends 5% smaller than in the measured structure from which it began. The calculation leaves out thermal and zero-point expansion."], "on_the_method": {"known_error": "We have no test on bands as narrow as its electrons' and holes', whose masses depend strongly on the functional, and whose real carriers often hop as small polarons."}}, "run_times": {"this_property": ["r²SCAN+rVV10 single point with band energies, 6 runs (42 atoms, 24 k-points): from 10 s (bands at 2 k-points) to 1.7 min (bands at 320 k-points) on 16 vCPUs, summing to 6.0 min.", "BoltzTraP2, band interpolation and Boltzmann transport (42 atoms, 12 bands, 426 irreducible k-points): 5 s on 4 vCPUs (Intel Xeon).", "Together these used 97 vCPU-minutes."]}}